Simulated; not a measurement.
{"property": "migration barrier of a dopant or an impurity", "host": "SiC", "host_structure": "4H", "guest": "Ge", "defect": "interstitial Ge", "charge": 0, "unpaired_electrons": 0, "choice_of_charge": "A rough first look in r²SCAN tried the charges +4, +2 and 0. This one was taken as the lowest of those over part of the gap. It needn't be the stable one at a given Fermi level.", "definition": "The highest point of the lowest path that was found on which the guest can travel without end in at least one direction, counted from the defect's lowest form (a form is a relaxed local minimum), at a fixed charge and spin. As for diffusion in equilibrium, the path needn't pass through that form, though a guest that starts there has to get out of it first. The guest may take a host atom's site while that atom stays beside it (within 3.3 Å for the lowest form, unless the path has a lower one, and about 4.7 Å on the way, or 0.3 Å more in the larger cell). It leaves out the energy to form the defect, and any trapping at others.", "method": "Plane-wave PAW DFT in our DFT code, on the host's r²SCAN lattice, with the supercell fixed and all atoms free. Forms were relaxed from many starts and joined by climbing-image elastic bands, in r²SCAN at 420 eV, in 96 sites with one mean-value k-point. The search then went on from its low forms and hops in 400 sites with one mean-value k-point. In all it took 201 relaxations and 180 bands in r²SCAN. r²SCAN's barrier is from single points on the deciding structures, at 520 eV with 2×2×2 k-points. HSE06's adds to each of those the change from r²SCAN to HSE06 in the 96-site cell, where both relaxed the forms and the bands. HSE06 had no search of its own. The barrier has no spin polarisation. Single points at 420 eV, with the searches' k-points, then tested the lowest form and the highest saddle against r²SCAN's triplet and, if that lay under 2.5 eV above, against a start with opposite spins. Warnings about magnetism can come from those. There is no zero-point, thermal, spin–orbit or added dispersion term.", "known_errors": "Against measured barriers of interstitials, r²SCAN missed 13 in covalent semiconductors, mostly silicon, by 0.11 eV on average (at worst 0.75 too low); 5 of H, Li and He in TiO₂, SnO₂ and In₂O₃ by 0.42 eV on average (at worst 1.15 too low); and 10 loosely measured ones, most in nitrides, by 0.43 eV on average (at worst 1.15 too low). HSE06 did about as well. None was of a halogen or in HfO₂, ZrO₂ or Al₂O₃, and a measured barrier can include trapping or be along a harder direction. The search can miss a lower form or path. A second one, with other random starts and twice the effort, moved 3 of 97 barriers by over 0.1 eV. VASP, on the same structures, came within 0.02 eV of 18 r²SCAN barriers of closed-shell defects in hosts with a gap, on average, and 0.11 at worst.", "migration_barrier_eV": {"r2SCAN": 1.94, "HSE06": 1.98}, "r2SCAN_barrier_is_for_travel": "within the (0 0 1) plane", "directions": {"about": "These are r²SCAN's as relaxed, and those by extent count from form A. Directions and planes are in the conventional cell, and stand for their equivalents, which together may span more dimensions than one path does. All but the lowest had a lighter search, and so are upper bounds.", "r2SCAN_barriers_by_extent_of_travel_eV": {"within the (0 0 1) plane": 1.88, "in all three dimensions": 2.09}, "if_it_never_rests_on_a_host_site": {"r2SCAN_barrier_eV": 1.21, "from_a_form_whose_r2SCAN_energy_is_eV": 0.68, "which_is": "Ge between the sites. Nearest to the guest are 1 C at 1.85 Å, 2 C at 2.14 Å and 1 Si at 2.18 Å."}}, "path": {"about": "Structures and energies here are r²SCAN's as relaxed, before the final single points, and energies count from form A. A letter stands for all of a form's copies by symmetry, and a hop may be taken either way. Up to five of the lowest forms are listed, with those on the path. Other atoms than those named may lie well off their sites. A hop's end can differ from its form's energy, since with few k-points the copies do, and since nearly alike structures count as one form.", "forms": {"A": {"r2SCAN_energy_eV": 0.0, "is": "Ge on a site of C, with a displaced C atom 2.0 Å from it. Nearest to the guest are 1 C at 2.04 Å and 4 Si at 2.17 to 2.31 Å."}, "B": {"r2SCAN_energy_eV": 0.01, "is": "Ge on a site of C, with a displaced C atom 2.1 Å from it. Nearest to the guest are 1 C at 2.11 Å and 4 Si at 2.18 to 2.27 Å."}, "C": {"r2SCAN_energy_eV": 0.28, "is": "Ge on a site of C, with a displaced C atom 2.1 Å from it. Nearest to the guest are 1 C at 2.08 Å and 4 Si at 2.18 to 2.25 Å."}, "D": {"r2SCAN_energy_eV": 0.39, "is": "Ge on a site of C, with a displaced C atom 2.0 Å from it. Nearest to the guest are 1 C at 2.01 Å and 4 Si at 2.17 to 2.31 Å."}, "E": {"r2SCAN_energy_eV": 0.43, "is": "Ge on a site of C, with a displaced C atom 2.1 Å from it. Nearest to the guest are 1 C at 2.09 Å and 4 Si at 2.18 to 2.28 Å."}, "F": {"r2SCAN_energy_eV": 0.68, "is": "Ge between the sites. Nearest to the guest are 1 C at 1.85 Å, 2 C at 2.14 Å and 1 Si at 2.18 Å."}, "G": {"r2SCAN_energy_eV": 0.95, "is": "Ge 0.5 Å from a site of C, with a displaced C atom 1.8 Å from it. Nearest to the guest are 1 C at 1.78 Å and 2 Si at 2.14 to 2.15 Å."}, "H": {"r2SCAN_energy_eV": 1.06, "is": "Ge between the sites. Nearest to the guest are 1 C at 1.85 Å, 2 C at 2.09 to 2.10 Å and 2 Si at 2.13 to 2.29 Å."}, "I": {"r2SCAN_energy_eV": 1.1, "is": "Ge between the sites. Nearest to the guest are 1 C at 1.86 Å, 2 C at 2.08 to 2.10 Å and 2 Si at 2.15 to 2.27 Å."}, "J": {"r2SCAN_energy_eV": 1.12, "is": "Ge 1.0 Å from a site of Si, with a displaced Si atom 2.1 Å from it. Nearest to the guest are 2 C at 1.90 to 1.96 Å and 1 Si at 2.10 Å."}, "K": {"r2SCAN_energy_eV": 1.12, "is": "Ge between the sites. Nearest to the guest are 1 C at 1.90 Å, 2 C at 2.14 to 2.25 Å and 3 Si at 2.16 to 2.34 Å."}, "L": {"r2SCAN_energy_eV": 1.33, "is": "Ge between the sites, with a displaced Si atom 2.1 Å from it. Nearest to the guest are 2 C at 1.86 to 1.93 Å, 1 Si at 2.09 Å and 1 C at 2.30 Å."}}, "hops": [{"hop": 1, "between": ["G", "A"], "largest_moves": "C by 1.0 Å and Ge by 0.6 Å", "r2SCAN_energies_along_it_eV": [0.95, 1.18, 0.74, 0.18, -0.06]}, {"hop": 2, "between": ["G", "J"], "largest_moves": "Ge by 1.2 Å and C by 1.1 Å", "r2SCAN_energies_along_it_eV": [0.95, 1.2, 1.59, 1.44, 1.48, 1.12]}, {"hop": 3, "between": ["H", "J"], "largest_moves": "Si by 1.4 Å and Ge by 1.3 Å", "r2SCAN_energies_along_it_eV": [1.01, 1.38, 1.54, 1.67, 1.47, 1.1]}, {"hop": 4, "between": ["H", "L"], "largest_moves": "Ge by 1.2 Å", "r2SCAN_energies_along_it_eV": [1.02, 1.28, 1.64, 1.39, 1.27]}, {"hop": 5, "between": ["L", "K"], "largest_moves": "Ge by 0.8 Å and Si by 0.7 Å", "r2SCAN_energies_along_it_eV": [1.27, 1.46, 1.79, 1.46, 1.22]}, {"hop": 6, "between": ["I", "K"], "largest_moves": "Ge by 1.3 Å", "r2SCAN_energies_along_it_eV": [1.09, 1.65, 1.35, 1.3, 1.12]}, {"hop": 7, "between": ["F", "I"], "largest_moves": "Si by 1.6 Å and Ge by 0.5 Å", "r2SCAN_energies_along_it_eV": [0.69, 1.43, 1.73, 1.88, 1.46, 1.09], "is_the_highest": true}], "a_sequence_of_hops_that_repeats": [1, 2, 3, 4, 5, 6, 7, 7, 6, 5, 4, 3, 2, 1], "at_the_highest_saddle": "Nearest to the guest are 2 C at 1.88 to 2.01 Å, 1 Si at 2.05 Å and 1 Si at 2.30 Å."}, "r2SCAN_as_relaxed_by_sites_in_the_supercell_eV": {"96": 1.89, "400": 1.88, "96, for the larger cell's form and saddle": 1.89}, "structures": {"about": "The cells are the host's r²SCAN ones. The atoms are those within 4.5 Å of the guest, in Å from it, as r²SCAN relaxed them. The saddle needn't lie beside the lowest form.", "space_group": "P6_3mc (186)", "conventional_cell_ang": [[3.078, 0.0, 0.0], [-1.539, 2.665, 0.0], [0.0, 0.0, 10.077]], "supercell_ang": [[15.388, 0.0, 0.0], [-7.694, 13.326, 0.0], [0.0, 0.0, 20.153]], "lowest_form": ["Ge 0.00 0.00 0.00", "C -1.01 0.16 1.77", "Si 1.84 1.00 0.58", "Si 0.06 -2.11 0.59", "Si -0.05 0.00 -2.25", "Si -1.98 1.09 0.48", "Si 0.27 -0.23 2.92", "C 1.72 0.86 2.44", "C 1.60 2.71 -0.15", "C -1.55 -2.75 -0.14", "C -1.57 2.74 -0.20", "C 3.19 -0.05 -0.15", "C 0.14 -2.05 2.45", "C 1.54 -0.92 -2.67", "C -3.22 -0.04 -0.22", "C 1.62 -2.79 -0.16", "C -1.98 1.14 2.29", "C 0.00 1.79 -2.72", "C -1.58 -0.94 -2.72", "Si 0.02 3.52 0.48", "Si -3.04 -1.78 0.50", "Si 3.11 -1.83 0.49", "Si 1.55 2.64 -2.04", "Si 3.09 -0.03 -2.04", "Si -1.53 -2.70 -2.04", "Si -1.55 2.67 -2.08", "Si 1.55 -2.71 -2.04", "Si -3.12 -0.03 -2.09", "C 0.01 3.50 2.37", "C -3.07 -1.79 2.39", "Si 1.57 2.63 3.02", "Si -1.51 -2.71 3.02", "C 3.12 -1.84 2.39", "Si -1.59 2.75 3.02", "Si 3.19 -0.06 3.04", "Si -3.22 -0.01 3.00", "C 3.08 1.74 -2.67", "C -3.08 1.75 -2.69", "Si 1.65 -2.82 3.04", "C 0.01 -3.59 -2.67"], "highest_saddle": ["Ge 0.00 0.00 0.00", "C -0.89 -1.27 -1.06", "C 1.05 -0.15 1.71", "Si 1.90 0.23 -0.74", "Si -2.26 -0.19 -0.38", "Si -0.48 2.40 -0.34", "Si -0.54 -1.09 2.25", "C 1.26 1.93 -1.12", "C -2.09 -0.18 1.56", "C -2.11 1.62 -1.02", "Si 1.06 1.66 2.21", "Si -0.57 -2.90 -0.35", "C -0.49 2.52 1.56", "Si -0.53 -1.07 -2.86", "C -0.51 -2.84 1.55", "C 2.93 -1.14 -1.10", "Si -2.04 1.62 2.16", "Si 2.61 -1.05 2.17", "Si 1.08 1.68 -2.95", "C -0.48 0.73 -3.46", "Si 2.71 2.66 -0.35", "Si 2.61 -2.84 -0.36", "Si -2.05 1.62 -2.88", "C 2.61 2.53 1.54", "C 1.04 -3.69 -0.98", "C -3.72 -1.08 -1.01", "C 1.06 -1.93 -3.47", "C 2.59 -2.82 1.53", "Si 2.66 -1.08 -2.96", "C -0.51 -1.06 4.10", "Si 4.32 -0.16 -0.35", "Si -3.61 -1.06 2.19", "C -0.48 4.25 -0.98", "Si -3.59 2.52 -0.37", "Si 1.05 -3.71 2.16", "C -2.08 -3.78 -0.99", "C 4.15 -0.16 1.53", "C 2.62 0.73 -3.51"]}, "warnings_in_any_run_including_those_set_aside": {"cutoff_below_recommended": "The cutoff of 420 eV is below the recommended 500 eV.", "neb_end_point": "The last end point has a residual force of 0.1 eV/Å, so the barrier from this end point is underestimated.", "barrier_in_doubt": "The path is highest at an end point, so it has no barrier, to the accuracy of force_tolerance.", "lost_moment": "An atom or the cell lost its initial magnetic moment."}, "run_times": ["a first look at one charge, with several r²SCAN relaxations side by side, in our DFT code (97 atoms): 113 s on 16 vCPUs (AMD EPYC).", "a stretch of the search, which is many r²SCAN relaxations and elastic bands, in our DFT code, 7 runs (97 to 401 atoms): 670 to 7,077 s each on 16 vCPUs (AMD EPYC).", "r²SCAN single point, in our DFT code, 2 runs (97 atoms): 11 to 14 s each on 16 vCPUs (AMD EPYC).", "r²SCAN single point, at the higher cutoff and on the finer mesh, in our DFT code, 5 runs (401 atoms): 280 to 322 s each on 16 vCPUs (AMD EPYC).", "relaxations in r²SCAN and then in HSE06, in our DFT code (97 atoms): 70 s on 16 vCPUs (AMD EPYC).", "elastic bands in r²SCAN and then in HSE06, with their ends' relaxations, in our DFT code, 4 runs (97 atoms): 317 to 411 s each on 16 vCPUs (AMD EPYC).", "HSE06 single point, in our DFT code (97 atoms): 35 s on 16 vCPUs (AMD EPYC).", "r²SCAN single points that test a closed shell against spin-polarised states, in our DFT code (401 atoms): 680 s on 16 vCPUs (AMD EPYC).", "r²SCAN and HSE06 single points that test a closed shell against spin-polarised states, in our DFT code, 2 runs (97 atoms): 198 to 270 s each on 16 vCPUs (AMD EPYC)."]}